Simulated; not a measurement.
{"fragment": "H2O2", "formula": "H2O2", "covered_by": "Me-amd*, 4 in the cell, or 2.5 a nm²", "abbreviations": {"Me-amd": "N,N'-dimethylacetamidinate, C4H9N2"}, "face": "Ir(111)", "about": "Part of a network of reactions for the thermal atomic layer deposition of Ir on itself. The slab was cut from the crystal at rev-vdW-DF2's lattice (a = 3.859 Å), and is 11.1 Å thick, with its lowest 67% of atoms held. In rev-vdW-DF2's tests of this slab with Cl, CO and an adatom, a finer k-mesh than the energies' moved an energy of adsorption by up to 0.02 eV (1.0%), a wider cell (where the site was the same) by 0.05 eV (2.3%), and more held layers by 0.06 eV (2.9%), where the percentages are of those energies' mean size.", "method": "Plane-wave PAW DFT in our DFT code. rev-vdW-DF2 made the structures and vibrations, from starts that learned potentials proposed, and r²SCAN+rVV10, optB88-vdW and RPBE are single points on those structures. optB88-vdW is close kin to rev-vdW-DF2, so their agreement shows little. RPBE has no dispersion, so it binds large fragments too weakly, to the slab and to each other. A star marks what is adsorbed. Energies are electronic, with no zero-point energy unless they say so. PET-MAD ran with D3 dispersion. The slab is Ir150, with its lowest 100 atoms held, in a cell of 1.61 nm² by 30 Å, with a dipole correction. Its k-mesh is 2×2 shifted for structures and 3×3 shifted for energies, which are extrapolated from a Gaussian smearing of 0.2 eV. Each energy had a search for lower electronic states. rev-vdW-DF2's also tested for a magnet, and the other methods have spin only where it found one. In a bond or a structure the slab's atoms are marked (s) and the layer's (l), and z is from the slab's highest atom under the layer alone. Atoms count as bonded within 1.22 times the sum of their covalent radii plus 0.1 Å, and hollows of different stacking aren't told apart. Wavenumbers are with the slab held still, so by the reduced mass the stretch of a bond to one of its atoms is too low, by up to about half where that atom is much the lighter. The layer is held still too, so the stretch of a heavy atom's bond to one of its light atoms can be several times too low. The layer's copies are spectators, and whatever the equation names is added to them. Every structure has that same count, which stay whole on the slab but are arranged anew, and its energy is taken against the layer alone, as its own search arranged it, which needn't be the lowest way. What is added can squeeze the spectators into the rest of a small cell, which can cost more than on a wide face at this coverage. Only a metal atom that is added, bare or in a complex, may bond to spectators, and not if one of its ligands is their like. Any other bond to one counts as another species, and so as another step. Whether such a layer would form, or last at a process's temperature, isn't tested here.", "the_layer_alone_in_rev-vdW-DF2": {"copies_by_their_bonds": {"N to 1 Ir (×2)": 4}}, "known_errors": ["Against 9 binding energies of H, O and small molecules on Ru, Rh and Ir, derived from measurements, the mean absolute error was 0.33 eV (29% of the mean size) in rev-vdW-DF2, 0.49 (43%) in r²SCAN+rVV10, 0.33 (29%) in optB88-vdW and 0.29 (25%) in RPBE. In rev-vdW-DF2, all of them were too strong. RPBE's error is mostly that of NH₃ and two alkanes, which it binds too weakly or not at all. In rev-vdW-DF2, 7 differences between them of over 0.2 eV (0.61 on average) were 25% off, and 100% had the right sign. So rev-vdW-DF2 missed our pass mark (0.2 eV and 25%, with differences under 50% off and 85% right in sign). Trends between faces are barely tested. No measured case had a halogen, a precursor or a large ligand, or was on Mo or a compound.", "That check is of clean faces. Among spectators only two values were checked, water's binding among O on Ru and CO's barrier to burning among O on Rh (with 0.44 of a layer, against the measured 0.5), and the mean absolute error was 0.18 eV (20% of the mean size) in rev-vdW-DF2, 0.33 (37%) in r²SCAN+rVV10, 0.18 (21%) in optB88-vdW and 0.27 (30%) in RPBE. These are too few for a pass.", "A lower arrangement may exist. A fragment that is no step's reactant has seldom had such a start.", "Of 161 random states and tops on covered faces, a search twice as long from another seed found one lower by over 0.1 eV for 29 (18%), by 1.12 eV at most, and only a higher one for 25. It found one for 1 of the 2 that had none.", "In 14 random cases with no spin in the narrower cells, VASP's r²SCAN+rVV10 gave the saddles' heights over their two ends within 0.008 eV of this program's on average (1.0% of their mean size), and 0.04 eV at worst."], "search": "The learned potential PET-MAD relaxed 69 starts, and then 32 changes to the lowest. Another learned potential relaxed the lowest again. DFT relaxed 4 of the proposed structures.", "reaction": "H2O2(g) → H2O2*", "its_energy_eV": {"covered": {"rev-vdW-DF2": -0.87, "r²SCAN+rVV10": -0.94, "optB88-vdW": -0.95, "RPBE": -0.42, "range": "0.53 eV, 67% of their mean size (0.08 eV without RPBE)", "signs": "agree"}, "clean": {"rev-vdW-DF2": -0.66, "r²SCAN+rVV10": -0.84, "optB88-vdW": -0.66, "RPBE": -0.08}}, "rise_from_the_clean_face_eV": {"rev-vdW-DF2": -0.21, "r²SCAN+rVV10": -0.1, "optB88-vdW": -0.29, "RPBE": -0.35, "range": "0.25 eV, 105% of their mean size (0.19 eV without RPBE)", "signs": "agree"}, "in_rev-vdW-DF2": {"bonded": "no bond to the slab", "bonded_on_the_clean_face": "O to 1 Ir", "bonds_to_the_slab_Å": "none, and the nearest contact is 2.64 Å", "own_bonds_Å": {"O1–H2": 1.0, "O1–O3": 1.47, "O3–H4": 1.0}, "bader_charge_e": -0.14, "bader_charges_e": {"O1": -0.58, "H2": 0.52, "O3": -0.59, "H4": 0.52}, "work_function_eV": {"the_layer_alone": 3.1, "with_it": 3.38}, "wavenumbers_cm-1": "46 67 87 113 150 376 411 871 1315 1392 3143 3178", "to_the_nearest_spectators_Å": ["H2–H(l) 2.66", "O3–H(l) 2.74", "O1–C(l) 3.24"], "structure_Å": "O1 0.00 0.00 3.07; H2 0.17 -0.44 2.19; O3 1.04 1.03 3.09; H4 0.93 1.46 2.19; H(l) -1.62 -2.42 2.24; H(l) 1.76 3.68 3.22; C(l) -2.61 1.57 4.18"}, "notes": ["Some of the clean face's values are from a cell of another width.", "H2O2* is bound differently on the clean face (O to 1 Ir), so the two faces' values are of unlike states."], "run_times": ["a search for a fragment's layers with the learned potential PET-MAD (270 atoms): 10,262 s on 16 vCPUs (AMD EPYC).", "anneals by molecular dynamics, and relaxations with a learned potential, and not DFT (210 atoms): 48 s on one shared H100.", "relaxations with a learned potential, and not DFT, 2 runs (210 to 214 atoms): 1 to 2 s each on one shared H100.", "rev-vdW-DF2 relaxation of a slab in our DFT code, 8 runs (210 to 214 atoms): 426 to 1,280 s each on 16 vCPUs (AMD EPYC, Intel Xeon).", "rev-vdW-DF2 single point on a slab in our DFT code, with a search for lower electronic states, 2 runs (210 to 214 atoms): 898 to 1,086 s each on 32 vCPUs (AMD EPYC, Intel Xeon).", "a search for a fragment's poses with the learned potential PET-MAD (154 atoms): 381 s on 16 vCPUs (AMD EPYC).", "a search for a fragment's poses among spectators with the learned potential PET-MAD (214 atoms): 1,331 s on 16 vCPUs (AMD EPYC).", "r²SCAN+rVV10 single point on a slab in our DFT code, with a search for lower electronic states, 2 runs (210 to 214 atoms): 493 to 612 s each on 32 vCPUs (AMD EPYC, Intel Xeon).", "optB88-vdW single point on a slab in our DFT code, with a search for lower electronic states, 2 runs (210 to 214 atoms): 186 to 194 s each on 32 vCPUs (AMD EPYC, Intel Xeon).", "RPBE single point on a slab in our DFT code, with a search for lower electronic states, 2 runs (210 to 214 atoms): 138 to 217 s each on 32 vCPUs (AMD EPYC, Intel Xeon).", "rev-vdW-DF2 single point on a slab in our DFT code, with a search for lower electronic states (210 atoms): 254 s on 16 vCPUs (Intel Xeon).", "rev-vdW-DF2 force constants of an adsorbate by finite differences in our DFT code (214 atoms): 3,214 s on 16 vCPUs (Intel Xeon)."]}